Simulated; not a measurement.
{"formula": "YCo3B2", "space_group": "P6/mmm", "property": "relaxed structure and ground state", "method": {"name": "r²SCAN0", "program": "dft", "in_general": "The crystal is relaxed with density functional theory in a plane-wave PAW code, using r²SCAN0, a hybrid of r²SCAN with a quarter of exact exchange, with spin. DFT starts from a learned potential's guess (PET-MAD or PET-OMat) where that lies near the starting structure, and from the starting structure too where the guess goes far. A few collinear magnetic orders are tried wherever a moment survives, and the relaxation keeps the starting symmetry unless such an order lowers it. All this is at 0 K, for perfectly ordered crystals, without zero-point energy, spin–orbit coupling, a Hubbard U or long-range dispersion forces. Here r²SCAN relaxes each crystal first and searches its magnetic orders. r²SCAN0 then relaxes it again on a coarser k-mesh, and its energy is corrected to the usual mesh by the change that r²SCAN shows between the two. In HSE06, where we tested it, that leaves an error of about 2 meV per atom in an insulator, and up to 20 in a metal. Where both functionals give a crystal no moments and a gap of over 0.15 eV, and r²SCAN shows that the coarser mesh displaces its structure, that is corrected in the same way.", "caveats": ["In a magnetic alloy or element, r²SCAN0 has several states of the d orbitals, and one of lower symmetry may lie below this one. In our tests in HSE06 one did in four of eight such metals, by 0.04 to 0.21 eV per atom.", "The hcp Co that was compared keeps the crystal's symmetry. In our tests in HSE06, a state of its d orbitals with lower symmetry lay up to 0.11 eV per atom below that, though still above fcc Co."]}, "notes": ["In a magnetic alloy or element, r²SCAN0 has several states of the d orbitals, and one of lower symmetry may lie below this one. In our tests in HSE06 one did in four of eight such metals, by 0.04 to 0.21 eV per atom.", "r²SCAN0 began from r²SCAN's result, and ran on a coarser k-mesh. Its energy is corrected to the usual mesh by the change that r²SCAN shows between the two, which in a metal leaves it uncertain by 5 to 20 meV per atom.", "The hcp Co that was compared keeps the crystal's symmetry. In our tests in HSE06, a state of its d orbitals with lower symmetry lay up to 0.11 eV per atom below that, though still above fcc Co."], "structure": {"cell": {"a": 5.192, "c": 2.953}, "sites": [["Y", "1a", 0, 0, 0], ["Co", "3g", 0.5, 0, 0.5], ["B", "2c", "1/3", "2/3", 0]], "relaxed_in": "r²SCAN0", "starting_structure": "a measured one from the Crystallography Open Database", "before_relaxation": {"space_group": "P6/mmm", "cell": {"a": 5.051, "c": 3.035}, "sites": [["Y", "1a", 0, 0, 0], ["Co", "3g", 0.5, 0, 0.5], ["B", "2c", "1/3", "2/3", 0]]}}, "values": {"volume_Å3_per_atom": 11.49, "density_g_per_cm3": 6.92, "formation_energy_eV_per_atom": -0.271, "band_gap_eV": 0.0, "magnetic_order": "antiferromagnetic", "net_spin_moment_μB_per_formula_unit": 0.0, "largest_atomic_spin_moment_μB": 1.64}, "measured": ["Measured at an unlisted temperature: a = 5.051 Å and c = 3.035 Å (Ido et al., Journal of Applied Physics, 1994; COD 1510628). The relaxed volume is 2.8% larger."], "notes_on_the_results": {"notes": ["Relaxed YCo₃B₂: space group P6/mmm, 6 atoms in the primitive cell, 11.49 Å³ per atom, 6.92 g/cm³", "Neighbours: Y has 2 Y at 2.95 Å, 12 Co at 2.99 Å and 6 B at 3.00 Å. Co has 4 B at 2.10 Å, 4 Co at 2.60 Å and 4 Y at 2.99 Å [2 more Co at 2.95 Å]. B has 6 Co at 2.10 Å and 3 Y at 3.00 Å [BCo₆Y₃ tricapped trigonal prism].", "Formation energy: −0.271 eV per atom, from hcp Y (space group P6_3/mmc, antiferromagnetic in the lowest state that our search found in r²SCAN0, unlike the real metal), hcp Co (space group P6_3/mmc, antiferromagnetic in the lowest state that our search found in r²SCAN0, unlike the real metal) and α-rhombohedral B (space group R-3m).", "Magnetism: antiferromagnetic, with no net moment. Spins are opposed in 2/3 of the Co–Co pairs at 2.60 Å and in none at 2.95 Å. The spins form (110) layers 1.3 Å apart, two up and two down. The moments within atomic spheres, whose radii are about 0.4 of each atom's shortest bond and so grow with it, are Y ±0.07; Co ±1.64 and ±1.58; B ±0.05 μB. This order is the lowest that a search in r²SCAN found from nine collinear starts. In r²SCAN itself, the best order with opposed spins lies 16.4 meV per Co below parallel spins.", "This order strains the crystal by up to 0.4% and shifts atoms by up to 0.04 Å, which is averaged out in the structure above.", "r²SCAN had relaxed the crystal to 10.75 Å³ per atom.", "Band gap (r²SCAN0): none, so it is a metal."]}, "run_times": {"this_calculation": ["r²SCAN single point, 12 runs: from 4 s (6 atoms, 588 k-points, light settings) to 30 s (12 atoms, 288 k-points, spin-polarised, light settings) on 4 vCPUs, summing to 2.6 min.", "r²SCAN single point, 2 runs (12 atoms, spin-polarised): 13 s (850 k-points) and 58 s (616 k-points) on 16 vCPUs (AMD EPYC).", "r²SCAN relaxation, 2 runs (spin-polarised): 18 s (6 atoms, 768 k-points, 6 steps) and 5.7 min (12 atoms, 850 k-points, 5 steps) on 4 vCPUs.", "r²SCAN single point, 4 runs (12 atoms, spin-polarised, light settings): from 19 s (294 k-points) to 73 s (288 k-points) on 4 vCPUs (AMD EPYC), summing to 3.2 min.", "r²SCAN0 single point, 6 runs (spin-polarised): from 62 s (6 atoms, 324 k-points) to 30 min (12 atoms, 162 k-points) on 16 vCPUs, summing to 53 min.", "r²SCAN0 relaxation, 2 runs (spin-polarised): 6.6 min (6 atoms, 324 k-points, 7 steps) and 32 min (12 atoms, 162 k-points, 6 steps) on 16 vCPUs (AMD EPYC).", "Together these used 26 vCPU-hours."]}}